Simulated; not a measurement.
{"title": "Fe dissolved in Au", "series": ["Fe in elemental metals, on the host's site", "Guests in Au, on the host's site"], "method": "Plane-wave PAW DFT in our DFT code, in a neutral periodic cell of the ideal crystal, of fixed size, at 0 K, with no zero-point energy or spin–orbit coupling. The learned potential PET-MAD-S 1.6 proposed starting structures, and gives none of the values. r²SCAN relaxed them with quicker settings: a 2×2×2 k-mesh, a smearing of 0.2 eV, coarser grids, larger cores for a host's late metals, and plane waves that fade out around 390 eV. r²SCAN's energies are single points at those structures, on a 6×6×6 mesh (interpolated from a coarser one) with that cutoff at 510 eV and a search for lower electronic and magnetic states, and are extrapolated from a smearing of 0.1 eV to none. PBEsol, RPBE and optB86b-vdW gave single points on the coarse mesh, with spin only where r²SCAN has moments and with those structures stretched to each one's own lattice, and take r²SCAN's correction for the mesh.", "definitions": "A solution energy is that of putting one guest atom in the crystal, and is positive where that costs energy. The guest comes from body-centred cubic Fe, whose atoms' moments, in μB, are 2.6 in r²SCAN, 2.1 in PBEsol, 2.2 in RPBE and 2.1 in optB86b-vdW. A removed host atom joins the host. A relaxation volume is by how much the defect would swell a free crystal, from the cell's pressure. The strain energy is roughly what that swelling would take off the solution energy, and hasn't been taken off. A route's highest saddle includes the making of any vacancy, and so is its activation energy in equilibrium, along its easiest direction. Routes and sites that aren't listed aren't compared, and may be lower.", "known_errors": "These solution energies haven't been checked against measurements. In metals, solutes' activation energies by vacancies were on average 6% off the measured ones, and their differences 74%. That misses our mark for the differences. In tests, a final mesh 1.6 times as dense moved 9 solution energies by 0.03 eV on average (0.9% of their size, and 0.06 eV at most). Cells of twice the size moved 15 solution energies by 0.05 eV on average (1.4% of their size, and 0.19 eV at most). VASP in our DFT code's place moved 9 solution energies by 0.01 eV on average (0.3% of their size, and 0.03 eV at most).", "host": {"name": "Au", "structure": "face-centred cubic", "space_group": "Fm-3m (225)", "r²SCAN lattice constants, Å": [4.125, 4.125, 4.125], "r²SCAN bulk modulus, GPa": 154, "supercell": "108 sites, at least 12.37 Å from their images"}, "sites": {"on the Au site": {"solution energy, eV": {"r²SCAN": 0.39, "PBEsol": 0.57, "RPBE": 0.5, "optB86b-vdW": 0.59}, "agreement": "r²SCAN, PBEsol, RPBE and optB86b-vdW put it from 0.39 to 0.59 eV, a spread of 51% of r²SCAN's value.", "in r²SCAN": {"guest's nearest atoms' distances, Å": {"Au": [2.84, 2.84, 2.86, 2.86, 2.87, 2.87, 2.87, 2.87, 2.87, 2.87, 2.87, 2.87]}, "guest's Bader charge, e": 0.91, "guest's Bader volume, Å³": 11.3, "guest's moment, μB": 3.26, "relaxation volume, Å³": -3.4, "those distances in the perfect crystal, Å": {"Au": [2.92, 2.92, 2.92, 2.92, 2.92, 2.92, 2.92, 2.92, 2.92, 2.92, 2.92, 2.92]}, "guest's distance from the site, Å": 0.0, "largest move of a host atom, Å": 0.08, "strain energy of the fixed cell, eV": 0.0, "atoms around the guest (x y z from it, Å)": "Au 0.00 -2.01 -2.01; Au 0.00 2.01 2.01; Au 2.03 -2.02 0.01; Au 2.03 0.01 -2.02; Au -2.03 -0.01 2.02; Au -2.03 2.02 -0.01; Au -2.03 -2.03 0.01; Au -2.03 0.01 -2.03; Au 2.03 -0.01 2.03; Au 2.03 2.03 -0.01; Au 0.00 2.03 -2.03; Au 0.00 -2.03 2.03"}}}, "compared": {"each route's highest saddle over the guest on its lowest site, eV": {"by vacancies": {"r²SCAN": 1.06, "PBEsol": 1.6, "RPBE": 0.98, "optB86b-vdW": 1.44}}}, "run_times": ["r²SCAN relaxation of the perfect supercell, in our DFT code (108 atoms): 112 s on 16 vCPUs (AMD EPYC).", "r²SCAN single points at the full cutoff, on the fine mesh with a search for lower electronic states, and on the coarse mesh, in our DFT code, 2 runs (108 atoms): 41 to 162 s each on one H100.", "single points in PBEsol, RPBE, optB86b-vdW, in our DFT code, 2 runs (108 atoms): 18 to 45 s each on one H100.", "relaxations of a reference crystal or molecule in each functional, in our DFT code, 4 runs (1 to 2 atoms): 9 to 22 s each on 8 vCPUs (AMD EPYC, Intel Xeon).", "a search for single sites' forms with the learned potential PET-MAD-S 1.6, which only proposes structures (108 atoms): 82 s on 4 vCPUs (AMD EPYC).", "r²SCAN relaxations of one site, in our DFT code (108 atoms): 1,273 s on 8 vCPUs (AMD EPYC 9755)."]}